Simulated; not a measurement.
{"formula": "Sc3RhIn2Al3", "space_group": "P-62m", "property": "Bader charges", "method": {"name": "r²SCAN, with Bader's analysis of the density", "program": "our DFT code", "known_error": "In our tests on over 100 crystals, our DFT code's and VASP's mean charges of an element differed by 0.01 e in the median, and by about 0.3 e at most, in perchlorates, where our DFT code's match a calculation with all the electrons."}, "notes": ["A Bader charge is not an oxidation state: in a salt it's usually smaller, and in an alloy it also counts how the atoms share the space.", "Our own script averages the atoms' charges, and gives any maximum of the density on a bond between two like atoms of a non-metal or metalloid to those atoms.", "Electrons between the atoms, as in an electride, count as an atom's unless the density has a maximum there."], "values": {"mean_charges_e": {"Sc": 1.51, "Rh": -3.56, "In": -2.03, "Al": 1.02}, "mean_basin_volumes_Å3": {"Sc": 12.3, "Rh": 33.4, "In": 33.3, "Al": 12.6}}, "structure": {"cell": {"a": 6.914, "c": 4.22}, "sites": [["Sc", "3f", 0.3992, 0, 0], ["Rh", "1a", 0, 0, 0], ["In", "2d", "1/3", "2/3", 0.5], ["Al", "3g", 0.7738, 0, 0.5]], "relaxed_in": "r²SCAN", "starting_structure": "a calculated one from the Alexandria database"}, "ground_state": {"method": "r²SCAN", "program": "our DFT code", "energy_above_hull_meV_per_atom": 37, "magnetic_order": "none"}, "run_times": {"this_property": ["Our DFT code, r²SCAN single point with Bader charges (9 atoms, 588 k-points): 33 s on 4 vCPUs (AMD EPYC)."]}}